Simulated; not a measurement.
{"material": "Ag(111) on CaSnO₃(001) (orthorhombic perovskite structure)", "family": "metal films on oxides and halides", "design": {"metal": "Ag(111)", "substrate": "CaSnO3(001)"}, "interface": "Ag(111) on CaSnO₃(001) (orthorhombic perovskite structure)", "metal_structure": "fcc", "model": "A clean film on a clean face, at 0 K. It is strained to a common cell with at least six of its atoms to a layer, and never to a smaller one or a multiple of that, even where the two lattices match, so it usually meets the face at many different sites. The work of adhesion is the work to part them, or twice the metal's surface energy if that is less. The contact angle follows from it by the Young–Dupré equation.", "method": "r²SCAN+rVV10 with PAW at 450 eV, in the DFT code. The learned potential PET-MAD searched for the face's reconstruction and the film's placing, and DFT relaxed the lowest that it found, with the ceramic's lower half held and the film's outer layers rigid. There is no dipole correction. Each material's crystal and surface energy, and an insulator's band edges, were calculated once beforehand, and aren't among this design's timed runs.", "check_against_measurements": {"summary": "The work of adhesion was compared with published wetting, mostly read at second hand (Harding 1970, Ogino 1973, Li 1992, Gladkikh 2015, and others). Nearly all is of liquid drops, whose works were divided by 0.78, the median ratio of the liquids' measured tensions to the calculated surface energies. On 46 pairs, changes were 0.73 J/m² off, against 0.84 for predicting none, but changes of substrate alone were no better than predicting none, and Fe, Co and Ni on silica came out about 1 J/m² too low. So the least change is supported only for a change of metal. A single contact angle, fitted to all pairs, does better, at 0.60. Pairs that reacted in the laboratory were left out, though some are allowed here, such as Ti on MgO. The angle was not scored, and the height and the barrier are unchecked. Three pairs that were found later, on Y₂O₃ and BaTiO₃, were missed by 0.4 to 0.6 J/m², and leave those figures nearly as they are. Only 16 of the listed crystals were compared, so the rest are unchecked, as are films of Sb, Bi and compounds.", "properties": {"work of adhesion": {"bar": "missed, with an error in a change of 0.73 J/m² where at most 0.45 was allowed, and 73% of signs right where 80% were needed", "least_change_taken_as_resolved": "0.8 J/m²"}}, "failed": {"a work of adhesion's change between two substrates": "an error in a change of 0.68 J/m², against a bar of 0.45 and 0.60 for predicting no change"}}, "warnings": ["A barrier below about 1 eV may be no barrier at all, since r²SCAN's Fermi level stops near its own conduction edge, which lies up to 0.8 eV below HSE06's."], "work_of_adhesion_J_per_m2": 1.0, "work_to_part_J_per_m2": 1.0, "work_to_part_before_sides_relax_J_per_m2": 1.24, "work_to_part_by_PET_MAD_J_per_m2": 0.69, "contact_angle_degrees": 101, "metal_surface_energy_J_per_m2": 1.24, "ceramic_surface_energy_mean_of_both_faces_J_per_m2": 1.63, "first_layer_above_highest_ceramic_atom_angstrom": 2.07, "first_layer_to_nearest_ceramic_atom": {"Ag–O": {"least_angstrom": 2.23, "mean_angstrom": 2.7}, "Ag–Ca": {"least_angstrom": 3.12, "mean_angstrom": 3.52}, "Ag–Sn": {"least_angstrom": 3.07, "mean_angstrom": 3.62}}, "in_the_top_angstrom_of_a_cell_of_the_bare_face": "3 O, 2 Ca and 2 Sn", "area_angstrom2": 89.2, "film_principal_strains": [0.0511, -0.0162], "angle_as_laid_between_film_shortest_in_plane_bond_and_face_shortest_repeat_degrees": 0.0, "k_mesh": [5, 2, 1], "electron_barrier_with_HSE06_edges_eV": 0.86, "ceramic_HSE06_gap_on_its_mesh_eV": 4.28, "barrier_range_over_the_middle_atoms_eV": 0.55, "barrier_definition": "The bulk's HSE06 conduction edge, lined up on the electrostatic potential at the slab's middle atoms, less the slab's r²SCAN+rVV10 Fermi level. The range is the span of those atoms' line-ups. That span is between single sites of a thin, relaxed slab, and isn't the mean's error. In 173 test designs the innermost atoms alone moved the mean by at most about 0.25 eV.", "bulk_HSE06_and_r2SCAN_edges_seconds_on_16_CPUs": 194, "crystals": ["CaSnO₃ is indexed in Pnma, with a = 5.670 Å, b = 7.870 Å, c = 5.498 Å, as DFT relaxed it. It started from the Crystallography Open Database's entry 9015404, which PET-MAD relaxed first."], "structure_relaxed_by_PET_MAD": {"cell_angstrom": [[5.67, 0.0, 0.0], [0.0, 15.74, 0.0], [0.0, 0.0, 30.33]], "elements": ["O", "O", "O", "O", "O", "O", "Ca", "Ca", "Sn", "Sn", "Sn", "Sn", "Ca", "Ca", "O", "O", "O", "O", "O", "O", "O", "O", "O", "O", "O", "O", "Ca", "Ca", "Sn", "Sn", "Sn", "Sn", "Ca", "Ca", "O", "O", "O", "O", "O", "O", "O", "O", "O", "O", "O", "O", "Ca", "Ca", "Sn", "Sn", "Sn", "Sn", "Ca", "Ca", "O", "O", "O", "O", "O", "O", "O", "O", "O", "O", "O", "O", "Ca", "Ca", "Sn", "Sn", "Sn", "Sn", "Ca", "Ca", "O", "O", "O", "O", "O", "O", "Ag", "Ag", "Ag", "Ag", "Ag", "Ag", "Ag", "Ag", "Ag", "Ag", "Ag", "Ag", "Ag", "Ag", "Ag", "Ag", "Ag", "Ag", "Ag", "Ag", "Ag", "Ag", "Ag", "Ag", "Ag", "Ag", "Ag", "Ag", "Ag", "Ag", "Ag", "Ag", "Ag", "Ag", "Ag", "Ag", "Ag", "Ag", "Ag", "Ag", "Ag", "Ag", "Ag", "Ag", "Ag", "Ag", "Ag", "Ag"], "positions_angstrom": [[4.706, 3.852, 5.5], [4.706, 11.722, 5.5], [4.706, 0.076, 5.5], [4.706, 7.945, 5.5], [2.537, 5.898, 5.722], [2.537, 13.768, 5.722], [0.12, 1.964, 6.239], [0.12, 9.834, 6.239], [3.008, 15.654, 6.45], [3.008, 7.784, 6.45], [3.008, 4.014, 6.45], [3.008, 11.884, 6.45], [0.145, 5.899, 5.983], [0.145, 13.769, 5.983], [2.511, 1.964, 6.548], [2.511, 9.834, 6.548], [1.186, 4.284, 7.424], [1.186, 12.154, 7.424], [1.186, 7.514, 7.425], [1.186, 15.384, 7.425], [3.879, 4.288, 8.237], [3.879, 12.158, 8.237], [3.878, 7.512, 8.238], [3.878, 15.382, 8.238], [5.418, 1.965, 8.521], [5.418, 9.835, 8.521], [2.519, 5.899, 9.153], [2.519, 13.769, 9.153], [0.018, 0.006, 9.113], [0.018, 7.876, 9.113], [0.017, 3.926, 9.112], [0.017, 11.796, 9.112], [3.108, 1.966, 9.19], [3.108, 9.836, 9.19], [0.235, 5.901, 9.661], [0.235, 13.771, 9.661], [1.697, 3.507, 10.229], [1.697, 11.377, 10.229], [1.697, 0.428, 10.229], [1.697, 8.298, 10.229], [4.574, 3.522, 10.862], [4.561, 11.375, 10.847], [4.559, 0.424, 10.846], [4.573, 8.277, 10.862], [3.083, 5.9, 11.404], [3.081, 13.77, 11.398], [0.278, 1.949, 11.854], [0.278, 9.846, 11.854], [2.857, 0.004, 11.913], [2.853, 7.878, 11.908], [2.854, 3.921, 11.909], [2.857, 11.794, 11.913], [5.407, 5.899, 11.872], [5.407, 13.769, 11.896], [2.583, 1.966, 12.51], [2.582, 9.833, 12.509], [1.123, 4.375, 12.952], [1.121, 12.225, 12.948], [1.118, 7.43, 12.949], [1.114, 15.322, 12.94], [3.983, 4.242, 13.655], [4.027, 12.138, 13.627], [3.98, 7.554, 13.656], [4.025, 15.394, 13.626], [5.426, 1.972, 14.34], [5.424, 9.822, 14.342], [2.879, 5.896, 14.833], [2.885, 13.764, 14.821], [0.132, 15.694, 14.67], [0.115, 7.812, 14.646], [0.117, 3.982, 14.644], [0.132, 11.839, 14.67], [3.041, 1.972, 14.745], [3.038, 9.818, 14.743], [5.371, 5.896, 15.369], [5.47, 13.765, 15.412], [1.819, 3.802, 15.699], [1.895, 11.646, 15.616], [1.901, 0.136, 15.606], [1.82, 7.988, 15.7], [3.646, 13.722, 17.943], [6.423, 13.757, 17.766], [5.003, 16.41, 17.734], [3.731, 19.006, 17.775], [7.866, 16.31, 17.802], [6.539, 18.976, 17.78], [5.092, 21.625, 17.768], [3.717, 24.213, 17.765], [7.935, 21.585, 17.953], [6.523, 24.256, 17.776], [5.004, 11.071, 17.739], [7.864, 11.179, 17.806], [3.652, 12.02, 20.164], [6.48, 12.08, 20.112], [5.079, 14.717, 20.152], [3.629, 17.301, 20.111], [7.884, 14.69, 20.146], [6.475, 17.323, 20.102], [5.108, 19.947, 20.107], [3.686, 22.564, 20.15], [7.933, 19.896, 20.167], [6.5, 22.579, 20.146], [5.112, 25.175, 20.104], [7.933, 25.197, 20.103], [3.665, 10.389, 22.477], [6.5, 10.389, 22.477], [5.082, 13.012, 22.477], [3.665, 15.636, 22.477], [7.917, 13.012, 22.477], [6.5, 15.636, 22.477], [5.082, 18.259, 22.477], [3.665, 20.882, 22.477], [7.917, 18.259, 22.477], [6.5, 20.882, 22.477], [5.082, 23.505, 22.477], [7.917, 23.505, 22.477], [3.665, 13.887, 24.83], [6.5, 13.887, 24.83], [5.082, 16.51, 24.83], [3.665, 19.133, 24.83], [7.917, 16.51, 24.83], [6.5, 19.133, 24.83], [5.082, 21.756, 24.83], [3.665, 24.38, 24.83], [7.917, 21.756, 24.83], [6.5, 24.38, 24.83], [5.082, 11.263, 24.83], [7.917, 11.263, 24.83]]}, "structure_relaxed_by_DFT": {"cell_angstrom": [[5.67, 0.0, 0.0], [0.0, 15.74, 0.0], [0.0, 0.0, 30.33]], "elements": ["O", "O", "O", "O", "O", "O", "Ca", "Ca", "Sn", "Sn", "Sn", "Sn", "Ca", "Ca", "O", "O", "O", "O", "O", "O", "O", "O", "O", "O", "O", "O", "Ca", "Ca", "Sn", "Sn", "Sn", "Sn", "Ca", "Ca", "O", "O", "O", "O", "O", "O", "O", "O", "O", "O", "O", "O", "Ca", "Ca", "Sn", "Sn", "Sn", "Sn", "Ca", "Ca", "O", "O", "O", "O", "O", "O", "O", "O", "O", "O", "O", "O", "Ca", "Ca", "Sn", "Sn", "Sn", "Sn", "Ca", "Ca", "O", "O", "O", "O", "O", "O", "Ag", "Ag", "Ag", "Ag", "Ag", "Ag", "Ag", "Ag", "Ag", "Ag", "Ag", "Ag", "Ag", "Ag", "Ag", "Ag", "Ag", "Ag", "Ag", "Ag", "Ag", "Ag", "Ag", "Ag", "Ag", "Ag", "Ag", "Ag", "Ag", "Ag", "Ag", "Ag", "Ag", "Ag", "Ag", "Ag", "Ag", "Ag", "Ag", "Ag", "Ag", "Ag", "Ag", "Ag", "Ag", "Ag", "Ag", "Ag"], "positions_angstrom": [[4.706, 3.852, 5.5], [4.706, 11.722, 5.5], [4.706, 0.076, 5.5], [4.706, 7.945, 5.5], [2.537, 5.898, 5.722], [2.537, 13.768, 5.722], [0.12, 1.964, 6.239], [0.12, 9.834, 6.239], [3.008, 15.654, 6.45], [3.008, 7.784, 6.45], [3.008, 4.014, 6.45], [3.008, 11.884, 6.45], [0.145, 5.899, 5.983], [0.145, 13.769, 5.983], [2.511, 1.964, 6.548], [2.511, 9.834, 6.548], [1.186, 4.284, 7.424], [1.186, 12.154, 7.424], [1.186, 7.514, 7.425], [1.186, 15.384, 7.425], [3.879, 4.288, 8.237], [3.879, 12.158, 8.237], [3.878, 7.512, 8.238], [3.878, 15.382, 8.238], [5.418, 1.965, 8.521], [5.418, 9.835, 8.521], [2.519, 5.899, 9.153], [2.519, 13.769, 9.153], [0.018, 0.006, 9.113], [0.018, 7.876, 9.113], [0.017, 3.926, 9.112], [0.017, 11.796, 9.112], [3.108, 1.966, 9.19], [3.108, 9.836, 9.19], [0.235, 5.901, 9.661], [0.235, 13.771, 9.661], [1.697, 3.507, 10.229], [1.697, 11.377, 10.229], [1.697, 0.428, 10.229], [1.697, 8.298, 10.229], [4.564, 3.502, 10.825], [4.544, 11.359, 10.81], [4.544, 0.439, 10.812], [4.564, 8.298, 10.825], [3.098, 5.901, 11.358], [3.084, 13.77, 11.365], [0.284, 1.941, 11.86], [0.285, 9.857, 11.857], [2.857, -0.001, 11.918], [2.863, 7.873, 11.902], [2.864, 3.928, 11.902], [2.859, 11.801, 11.915], [5.396, 5.9, 11.906], [5.398, 13.776, 11.949], [2.6, 1.971, 12.481], [2.599, 9.831, 12.48], [1.14, 4.378, 12.919], [1.123, 12.21, 12.938], [1.136, 7.43, 12.916], [1.122, 15.335, 12.945], [4.027, 4.288, 13.587], [4.053, 12.171, 13.57], [4.024, 7.515, 13.59], [4.056, 15.366, 13.569], [5.454, 1.992, 14.249], [5.451, 9.811, 14.25], [2.915, 5.899, 14.805], [2.876, 13.77, 14.775], [0.136, 15.723, 14.708], [0.147, 7.823, 14.632], [0.15, 3.977, 14.63], [0.139, 11.817, 14.692], [3.074, 1.976, 14.708], [3.072, 9.819, 14.707], [5.429, 5.899, 15.331], [5.52, 13.762, 15.396], [1.894, 3.812, 15.633], [1.958, 11.645, 15.552], [1.967, 0.145, 15.55], [1.892, 7.987, 15.631], [3.692, 13.729, 17.828], [6.465, 13.752, 17.678], [5.044, 16.403, 17.601], [3.721, 19.01, 17.69], [7.912, 16.322, 17.719], [6.525, 18.969, 17.693], [5.072, 21.621, 17.698], [3.708, 24.207, 17.68], [7.915, 21.59, 17.855], [6.512, 24.257, 17.693], [5.038, 11.08, 17.613], [7.905, 11.169, 17.719], [3.659, 12.03, 20.029], [6.477, 12.076, 19.986], [5.091, 14.733, 20.02], [3.649, 17.302, 19.982], [7.897, 14.674, 20.015], [6.492, 17.311, 19.985], [5.104, 19.949, 19.996], [3.683, 22.572, 20.025], [7.928, 19.886, 20.035], [6.496, 22.582, 20.028], [5.101, 25.191, 19.981], [7.927, 25.197, 19.987], [3.665, 10.388, 22.309], [6.501, 10.388, 22.309], [5.083, 13.012, 22.309], [3.665, 15.635, 22.309], [7.918, 13.012, 22.309], [6.501, 15.635, 22.309], [5.083, 18.258, 22.309], [3.665, 20.882, 22.309], [7.918, 18.258, 22.309], [6.501, 20.882, 22.309], [5.083, 23.505, 22.309], [7.918, 23.505, 22.309], [3.665, 13.886, 24.662], [6.5, 13.886, 24.662], [5.083, 16.51, 24.662], [3.665, 19.133, 24.662], [7.918, 16.51, 24.662], [6.5, 19.133, 24.662], [5.083, 21.756, 24.662], [3.665, 24.379, 24.662], [7.918, 21.756, 24.662], [6.5, 24.379, 24.662], [5.083, 11.263, 24.662], [7.918, 11.263, 24.662]]}, "run_times": ["search of a film's placings with PET-MAD (128 atoms): 70 s on 16 vCPUs (AMD EPYC).", "r²SCAN+rVV10 relaxation of a slab, 5 runs (48 to 128 atoms): 85 to 584 s each on 16 vCPUs (AMD EPYC, Intel Xeon).", "r²SCAN+rVV10 levels of a slab (128 atoms): 186 s on 16 vCPUs (AMD EPYC)."]}